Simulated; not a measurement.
{"material": "P-42₁c Pd₄S(001) on Fm-3m ScS(100)", "family": "joints between two conductors", "design": {"substrate": "ScS", "film": "Pd4S", "fit": 1}, "method": "One abrupt interface between two stoichiometric slabs in vacuum, at 0 K, with the film strained to the substrate. Indices are on the axes of each space group's standard setting. Each crystal was relaxed beforehand in r²SCAN+rVV10 in VASP. The learned potential PET-MAD ranked its faces and endings, and with D3 chose the arrangement, and but for magnetic metals and some other magnets set the film's thinning and inner displacements and each slab's far face, which DFT holds as they are. r²SCAN+rVV10 in our DFT code (PAW, 480 eV, dipole correction) relaxed up to 6 Å on each side of the interface, and the same atoms of each slab alone, for up to three pairs of endings. The values are those of the pair with the highest work of separation less the cost of its two cuts, which is the potential's less what the bare slabs gain in DFT.", "check_against_measurements": {"summary": "The works were compared with published values for 30 pairs. The 6 pairs of solid elements, whose values rest on estimated surface energies, were 0.27 J/m² off (root mean square), but the 24 of a metal on a carbide, nitride or boride, mostly measured as liquid drops and then raised by 28% (the median by which the solid metals' calculated surface energies exceed their liquids' measured surface tensions), were 1.3 J/m² too high on average, and their differences hardly beat predicting none (1.15 against 1.26 J/m²). The work functions of 41 faces, nearly all of elements, were 0.31 eV off, and 0.11 eV too low on average. Works between other compounds, and the distance, are unchecked. About a fifth of the library was added after this comparison: most of its magnets, ordered alloys and semimetals, every crystal of over 24 atoms, and those with Pr, Nd or a noble gas.", "properties": {"work of separation": {"bar": "missed, with an error in a change of 1.18 J/m², against a bar of 0.45 and 1.44 for predicting no change", "least_change_taken_as_resolved": "1.45 J/m²"}, "contact potential": {"bar": "missed, with an error in a change of 0.41 eV, against a bar of 0.30 and 0.82 for predicting no change", "least_change_taken_as_resolved": "0.45 eV"}}}, "warnings": ["Nothing tests how far the two crystals would react in time, or whether this interface could be grown. Other faces, endings or oxygen contents can give very different values."], "substrate": {"formula": "ScS", "space_group": "Fm-3m", "lattice_lengths_A": [5.205, 5.205, 5.205], "face": "(100)", "cells_in_the_ending": 1, "outer_planes_before_relaxing": "ScS, ScS at 2.6 Å", "on_the_relaxed_bare_face": "each element's outermost atom lies at a depth of 0.0 Å for S and 0.4 Å for Sc", "bare_work_function_eV": 2.77}, "film": {"formula": "Pd4S", "space_group": "P-42_1c", "lattice_lengths_A": [5.136, 5.136, 5.599], "face": "(001)", "cells_in_the_ending": 1, "outer_planes_before_relaxing": "Pd₂, Pd₂ at 1.0 Å, S at 1.9 Å, Pd₂ at 2.8 Å", "on_the_relaxed_bare_face": "each element's outermost atom lies at a depth of 0.0 Å for Pd and 1.6 Å for S", "note": "The lattice lengths are the unstrained crystal's, and the bare levels the strained film's.", "bare_work_function_eV": 4.8}, "fit": "1 cell of Pd₄S(001) on 2 of ScS(100), with [100] along [001], in 27.1 Å² and 45 atoms; the film is strained by +1.4% and +1.4% in the plane and −1.4% along its normal", "values": {"work_of_separation_J_per_m2": 2.81, "shortest_distance_across_A": 2.37, "contact_potential_eV": 2.03}, "standard_errors": {}, "definitions": {"work_of_separation_J_per_m2": "The energy to part the interface into two relaxed slabs, with the film still strained.", "shortest_distance_across_A": "The shortest distance between an atom of the substrate and one of the film.", "contact_potential_eV": "The film's work function less the substrate's, on the bare faces that join."}, "search": ["the learned potential PET-MAD, with D3's dispersion, relaxed 30 placings of 3 pairs of endings, and has a work of separation of 2.99 J/m² for this one", "ScS ends, before relaxing and in one cell of its face, in ScS, ScS at 2.6 Å", "Pd₄S ends, before relaxing and in one cell of its face, in Pd₂, Pd₂ at 1.0 Å, S at 1.9 Å, Pd₂ at 2.8 Å"], "other_endings": ["in the same DFT with Pd₄S ending in Pd₂, S at 0.9 Å, Pd₂ at 1.8 Å, Pd₂ at 2.8 Å, which ranks 0.50 J/m² behind: contact potential +2.00 eV and work of separation 2.47 J/m², with a bare work function of 4.78 eV for Pd₄S and Pd–S nearest across (its joined cell's furthest atom, of Sc, moved 1.12 Å)", "in the same DFT with Pd₄S ending in S, Pd₂ at 0.9 Å, Pd₂ at 1.9 Å, S at 2.8 Å, which ranks 0.90 J/m² behind: contact potential +2.56 eV and work of separation 1.89 J/m², with a bare work function of 5.33 eV for Pd₄S and S–Sc nearest across (its joined cell's furthest atom, of Sc, moved 0.93 Å)"], "bonding": "shortest distance across 2.37 Å (Pd–S, the film's atom first); contacts within 1.17 times their covalent radii and 0.7 Å of both atoms' shortest: Pd–S 7.4 per nm² at 2.37–2.38 Å, Pd–Sc 18.5 per nm² at 2.53–2.98 Å", "structure": {"cell_A": [[3.68, 3.68, 0.0], [-3.68, 3.68, 0.0], [0.0, 0.0, 40.32]], "symbols": "Sc S Sc S Sc S Sc S Sc S Sc S Sc S Sc S Sc S Sc S S Pd Pd Pd Pd S Pd Pd Pd Pd S Pd Pd Pd Pd S Pd Pd Pd Pd S Pd Pd Pd Pd", "substrate_atoms": 20, "positions_from_the_learned_potential_A": [[-0.0, 7.36, 7.75], [-1.84, 5.52, 7.45], [-1.84, 5.52, 10.13], [-0.0, 7.36, 10.21], [0.0, 0.0, 12.76], [-1.84, 5.52, 12.76], [-1.84, 5.52, 15.29], [-3.68, 3.68, 15.4], [0.03, 0.05, 18.61], [1.83, 1.83, 17.86], [-0.0, 3.68, 7.75], [1.84, 5.52, 7.45], [1.84, 5.52, 10.13], [-0.0, 3.68, 10.21], [0.0, 3.68, 12.76], [1.84, 5.52, 12.76], [1.84, 5.51, 15.3], [-0.0, 3.68, 15.42], [-0.01, 3.64, 18.49], [-1.84, 1.87, 17.89], [-0.05, 5.29, 32.87], [-0.54, 3.19, 32.05], [-3.25, 3.7, 32.05], [2.01, 2.06, 31.27], [1.56, 4.83, 31.27], [-0.06, 1.62, 30.22], [0.37, 6.76, 29.39], [-0.49, 3.82, 29.39], [2.11, 4.85, 28.41], [1.45, 2.06, 28.41], [-0.06, 5.3, 27.54], [-0.5, 3.15, 26.66], [-3.29, 3.77, 26.67], [-1.59, 5.75, 25.66], [1.47, 4.85, 25.66], [-0.06, 1.64, 24.81], [0.38, 6.83, 23.95], [-0.5, 3.79, 23.91], [2.16, 4.91, 22.89], [1.44, 2.08, 22.92], [-0.05, 5.33, 22.14], [-0.34, 3.18, 21.05], [-3.26, 3.82, 21.14], [-1.48, 5.69, 20.2], [1.6, 4.96, 20.2]], "relaxed_positions_A": [[-0.0, 7.36, 7.75], [-1.84, 5.52, 7.45], [-1.84, 5.52, 10.13], [-0.0, 7.36, 10.21], [0.0, 0.0, 12.76], [-1.84, 5.52, 12.76], [-1.83, 5.52, 15.33], [-3.67, 3.67, 15.4], [0.04, 0.03, 18.65], [1.84, 1.81, 17.89], [-0.0, 3.68, 7.75], [1.84, 5.52, 7.45], [1.84, 5.52, 10.13], [-0.0, 3.68, 10.21], [0.0, 3.68, 12.76], [1.84, 5.52, 12.76], [1.84, 5.5, 15.34], [-0.0, 3.66, 15.41], [-0.02, 3.61, 18.53], [-1.84, 1.83, 17.91], [-0.04, 5.33, 32.91], [-0.53, 3.24, 32.08], [-3.24, 3.75, 32.09], [2.02, 2.1, 31.31], [1.58, 4.88, 31.3], [-0.05, 1.66, 30.26], [0.38, 6.81, 29.43], [-0.48, 3.87, 29.42], [2.13, 4.89, 28.44], [1.47, 2.1, 28.44], [-0.04, 5.34, 27.58], [-0.49, 3.19, 26.7], [-3.28, 3.81, 26.7], [-1.57, 5.79, 25.7], [1.49, 4.89, 25.69], [-0.04, 1.67, 24.85], [0.39, 6.87, 23.97], [-0.47, 3.82, 23.95], [2.17, 4.94, 22.92], [1.46, 2.11, 22.93], [-0.04, 5.35, 22.17], [-0.35, 3.2, 21.09], [-3.3, 3.85, 21.16], [-1.51, 5.72, 20.23], [1.55, 5.02, 20.22]], "largest_force_eV_per_A": 0.021}, "run_times": ["structure search with the learned potential PET-MAD and D3 (45 atoms): 118 s on 16 vCPUs (AMD EPYC).", "r²SCAN+rVV10 relaxation of a slab in our DFT code, 7 runs (20 to 45 atoms): 20 to 205 s each on 16 vCPUs (AMD EPYC, Intel Xeon).", "r²SCAN+rVV10 single point of a slab in our DFT code, 7 runs (20 to 45 atoms): 7 to 90 s each on 16 vCPUs (AMD EPYC, Intel Xeon)."]}